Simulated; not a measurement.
{"formula": "Ba4SrSn5O15", "space_group": "R-3m", "property": "point defect", "of": {"defect": "O vacancy", "site": ["O", "9e", 0.5, 0, 0]}, "method": {"name": "r²SCAN supercell at one k-point, searched from several starting structures in PBEsol, corrected for its size, and set against HSE06's band edges", "program": "VASP 6.6.1, with our DFT code for the band edges and the permittivity, and pydefect 0.10.1 for the correction", "known_error": "Seven anion vacancies' levels were 0.6 eV from measured ones on average; formation energies were 0.5 eV off for Schottky and Frenkel pairs, nearly all in halides, and a like calculation of neutral oxygen vacancies was 0.8 eV off."}, "notes": ["Charges from +2 to 0 were calculated, in a supercell of 75 atoms whose images lie 10.1 Å apart. There, at one mean-value k-point, away from Γ, VASP relaxed nine defect structures with PBEsol, and then, with r²SCAN, the best at each charge that the defect held. A relaxation stops, often at its first step in the second functional, once it is predicted to gain under 4 meV more in the first or 8 meV in the second, and that gain is counted. One that runs out of steps may have up to 50 meV left. The size correction (after Kumagai and Oba) uses a static permittivity of 21 to 26 by axis. Of three sites it is on the one that is lowest at a charge of +2, by 0.00 and 0.14 eV in PBEsol. Its other charges were started only there, and on another site its levels may differ.", "The remaining notes are on the crystal's structure and ground state.", "The gap of an oxide of Zn, Cd, In or tetravalent Sn in r²SCAN is often half the real one."], "caution": "Some of these results are doubtful; see the notes after them.", "structure": {"cell": {"a": 5.824, "c": 35.637}, "sites": [["Ba", "6c", 0, 0, 0.2], ["Ba", "6c", 0, 0, 0.3994], ["Sr", "3a", 0, 0, 0], ["Sn", "3b", 0, 0, 0.5], ["Sn", "6c", 0, 0, 0.0995], ["Sn", "6c", 0, 0, 0.3003], ["O", "9e", 0.5, 0, 0], ["O", "18h", 0.1648, 0.8352, 0.9344], ["O", "18h", 0.1665, 0.8335, 0.1332]], "relaxed_in": "r²SCAN", "starting_structure": "a calculated one from the Materials Project"}, "values": {"host_band_gap_eV": 2.62, "stable_charges": [2, 1, 0], "further_charges_may_be_stable": true, "transition_levels": [{"charges": "+2/+1", "above_valence_band_eV": 2.48, "below_conduction_band_eV": 0.14}, {"charges": "+1/0", "above_valence_band_eV": 2.59, "below_conduction_band_eV": 0.03}], "formation_energy_with_fermi_level_at_valence_band_top_eV": {"+2": -3.85, "+1": -1.36, "0": 1.23}, "formation_energy_with_fermi_level_in_mid_gap_eV": -1.23, "growth_for_these_energies": {"favours_the_defect": "most", "chemical_potentials_from_elements_at_0_K_eV": {"O": -3.16}, "in_equilibrium_with": ["the phases into which the crystal would decompose, in its place", "elemental Sn", "solid BaSnO₃ from the Materials Project", "solid Ba₄Sn₃O₁₀ (structure by analogy)"]}, "opposite_growth": {"chemical_potentials_from_elements_at_0_K_eV": {"O": -1.1}, "in_equilibrium_with": ["the phases into which the crystal would decompose, in its place", "O₂ gas at 1000 K and 1 bar"], "adds_to_formation_energy_eV": 2.06}, "unpaired_electrons": {"+2": 0, "+1": 1, "0": 0}}, "ground_state": {"method": "r²SCAN", "program": "our DFT code", "energy_above_hull_meV_per_atom": 8, "magnetic_order": "none"}, "notes_on_the_results": {"notes": ["The perfect crystal gains by a distortion that a defect or a carrier set off in another calculation, so it is probably unstable at 0 K, and these numbers are for the undistorted form.", "Aligned by the mean electrostatic potential, HSE06's valence-band top lies 0.83 eV below r²SCAN's, and its conduction-band bottom 0.12 eV above r²SCAN's, whose gap is 1.68 eV with the supercell's settings. These values leave out spin–orbit coupling, which hardly changes the ground state's gap. Unless it is said below, a deep level stays put while those edges move, so its depth changes by that edge's shift.", "At a charge of +2, its 2 nearest Sn (at first 2.05 Å away) move about 0.1 Å outwards. At a charge of +1, with one unpaired electron, its 2 nearest Sn (at first 2.05 Å away) move by under 0.05 Å on average. At a charge of 0, its 2 nearest Sn (at first 2.05 Å away) move about 0.15 Å inwards.", "These energies put the crystal 8 meV per atom above its competing phases of other formulas, which is within the functional's error, so it is taken as level with them, which narrows the chemical potentials' range or fixes them.", "No run was made at a negative charge, since the search stops where PBEsol shows no level of the defect's own for more electrons, so such a state isn't ruled out.", "O₂ is taken as no richer than at 1000 K and 1 bar, and all else is at 0 K. With the Fermi level less than 1.92 eV above the valence-band top its energy is below zero, so it would form until it had pushed the Fermi level back.", "The charge +1 is stable by only 0.05 eV, which is within this method's error, so it may not be stable at all. HSE06 often makes so wide a gap too narrow, by a few tenths of an eV or, in the widest, by over 2 eV, so levels may lie further from one edge or both than is given, and one just inside the true gap may be missed. The edges' error also passes into the formation energies of charged states, and of those with a shallow or localised carrier.", "Another form of this crystal is 1 meV per atom lower, so this one may be unstable to a distortion that this supercell can't hold."]}, "run_times": {"this_property": ["Our DFT code, r²SCAN single point (25 atoms, 32 k-points): 12 s on 4 vCPUs (AMD EPYC).", "Our DFT code, HSE06 single point (25 atoms, 32 k-points): 58 s on 16 vCPUs (AMD EPYC).", "Our DFT code, r²SCAN single point with band energies (25 atoms, 50 k-points, bands at 4 k-points): 19 s on 4 vCPUs (AMD EPYC).", "Our DFT code, r²SCAN DFPT Γ-point phonons, permittivity and Born charges with their ground state (25 atoms, 49 k-points, further k-points of its own for the field's response): 1.9 min on 16 vCPUs (AMD EPYC).", "pydefect, finite-size charge corrections, 8 runs: 2 to 4 s each on 4 vCPUs, summing to 21 s.", "Its runs, timed or not, include those on the perfect crystal, and any on an element, but not those behind its hull of competing phases."]}}